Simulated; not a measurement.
{"material": "amorphous SiO₂/largely crystalline HfO₂ with an oxide layer of 50% Ce and 50% Sc", "family": "dipole layers between amorphous silica and largely crystalline hafnia", "design": {"dopant": "Sc", "codopant": "Ce", "share": 50}, "added_cations_1e14_per_cm2": {"Ce": 3.63, "Sc": 3.63}, "method": "Learned potentials made this structure. NEP89 quenched the two films, and PET-MAD relaxed them, and then, with every mass set to 25 u, melted the middle of the stack at 5000 K, held it at 3200 K for 4.5 ps, cooled it to 1400 K in 9 ps and then to 100 K, and relaxed it. r²SCAN at 500 eV (PAW, Γ point, dipole correction) then relaxed it for up to 12 steps, towards 0.12 eV/Å. Atoms tagged 0 stayed where the potentials put them, and those tagged 2 moved as one body. The undoped stacks' and crystalline oxides' values were calculated beforehand in the DFT code, with the same PAW files. A threshold shift is the vacuum step of a blank, which is the same stack with a layer of HfO₂, less this stack's.", "check_against_measurements": "This method missed its check: for six elements, differences between mean shifts were 0.32 V off, where 0.25 was allowed and predicting no change gives 0.44. That supports a large change's direction, and not its size. The other quantities are unchecked. No measured shift was compared for Ce. Measured with Sc alone, in other stacks: −0.05 V for a whole film of its oxide, with fixed charge taken out (Adachi et al., ECS Transactions 11(4), 157, 2007).", "limits": "There is no silicon channel, gate metal or fixed charge, and the layer was put at the interface by hand. The potentials have no explicit long-range electrostatics. PET-MAD's energies favour large dipoles more than r²SCAN's do, so it probably exaggerates differences between layers. The slab's free faces can set its gap. The melt's height is fixed by an assumed volume for each oxide, which the added thickness mostly repeats.", "note": "This is one small glass. Its step scatters from glass to glass by 0.6 to 1.2 V, depending on the layer, so only the mean of many is a prediction. A state's shares are as the DFT code divides it among the atoms, and another division would give other shares.", "zero_of_the_shifts": "The blank only adds HfO₂ to HfO₂, which should shift nothing, yet its vacuum step lies 0.26 ± 0.05 V from that of the stack with no layer, for an unknown cause. So the zero of these shifts is unsure by about that much, and those from the blank were mostly more negative than the measured ones.", "threshold_shift_of_all_cells_V": {"mean": -0.417, "standard_error": 0.062, "cells": 126, "mean_from_the_stack_with_no_layer": -0.152}, "r2SCAN": {"vacuum_step_hafnia_less_silica_eV": -0.77, "slab_gap_eV": 1.562, "highest_filled_state_shares": {"O": 0.94, "Si": 0.02, "Hf": 0.01, "Ce": 0.02, "Sc": 0.02}, "lowest_empty_state_shares": {"O": 0.03, "Si": 0.0, "Hf": 0.0, "Ce": 0.97, "Sc": 0.0}, "threshold_shift_V": -0.18, "largest_force_left_eV_per_angstrom": 0.104, "dopants": {"Ce": {"effective_coordination_number": 4.24, "oxygen_bond_angstrom": 2.169, "share_of_its_oxygens_on_Si": 0.37, "share_of_its_oxygens_on_Hf": 0.47}, "Sc": {"effective_coordination_number": 4.68, "oxygen_bond_angstrom": 2.062, "share_of_its_oxygens_on_Si": 0.4, "share_of_its_oxygens_on_Hf": 0.55}}, "Si_O_Si_bridges": 42, "oxygens_on_one_Si": 12, "O_O_bonds": 0}, "structure_from_the_learned_potentials": {"cell_angstrom": [10.5, 10.5, 29.0], "elements": "O O O O Si O O Si O O O Si O O Si O O Si O O O O O O O O O O Si O Si O Si O O Si O Si O O O O Si O Si O O Si O O Si Si Si O O Si O O O O O Si Si O Si Si O Si Si Si O O O O O O O O O O Hf Hf Hf Hf Hf O Hf O O Hf Hf O O O O O O O O Hf O O O Hf Hf O Hf O O Hf Hf O Hf O O Hf O O O O O O Hf O O Hf Hf Hf O O Hf Hf Hf O Hf O O O O O O O O O O O Ce Sc O Ce Sc O Sc O O O O O O O Ce Sc O Ce O O", "tags": "0100001010110000100011001011011001110111011010101010100011111110001101102121212122212111221212222211221212211112222121111221121121112222111112211111111111111111111111", "positions_angstrom": [[1.927, 1.31, 7.64], [4.861, 9.106, 12.012], [3.949, 4.829, 5.869], [0.362, 1.265, 5.519], [1.901, 1.433, 6.007], [4.692, 8.739, 5.385], [3.586, 3.088, 12.701], [2.369, 4.428, 5.999], [8.908, 1.76, 10.909], [0.579, 6.617, 7.442], [1.11, 6.595, 11.684], [4.988, 2.756, 11.931], [9.398, 4.539, 7.22], [5.057, 4.369, 8.069], [8.849, 8.543, 6.064], [2.846, 0.21, 5.492], [8.615, 8.456, 14.491], [0.757, 1.27, 8.756], [10.086, 7.746, 5.343], [2.122, 8.178, 5.864], [7.136, 10.429, 11.651], [8.979, 6.349, 11.558], [7.41, 8.107, 5.432], [7.438, 3.297, 8.445], [5.418, 3.124, 10.381], [5.612, 6.641, 6.678], [4.95, 7.754, 9.393], [4.813, 1.13, 11.938], [5.364, 5.053, 6.638], [9.848, 3.912, 11.921], [3.761, 0.357, 16.362], [6.166, 9.104, 7.503], [8.04, 3.655, 6.968], [0.88, 1.715, 11.914], [0.045, 5.304, 9.555], [8.787, 8.434, 9.215], [9.86, 1.13, 7.952], [8.594, 0.187, 11.028], [9.883, 10.069, 11.898], [0.522, 2.654, 9.612], [2.357, 2.89, 5.445], [8.649, 9.999, 9.577], [6.134, 6.962, 10.202], [6.804, 4.389, 6.157], [10.291, 2.654, 11.092], [1.598, 4.3, 7.454], [2.385, 0.712, 17.215], [5.981, 8.136, 6.195], [6.114, 3.347, 12.923], [1.528, 5.65, 5.244], [5.553, 10.342, 11.31], [9.491, 1.085, 6.364], [6.135, 3.979, 9.206], [8.904, 10.156, 5.913], [3.611, 9.394, 7.691], [0.962, 7.053, 5.925], [4.859, 0.454, 17.652], [10.136, 7.867, 9.883], [7.452, 7.799, 9.856], [1.045, 0.085, 9.836], [6.575, 5.402, 9.878], [4.827, 7.699, 12.819], [1.752, 6.837, 13.168], [8.875, 8.168, 7.638], [4.966, 9.235, 8.582], [0.256, 5.11, 7.958], [3.33, 7.113, 12.827], [10.346, 6.472, 10.706], [3.306, 9.262, 6.091], [0.904, 0.109, 11.459], [5.259, 10.354, 9.698], [8.444, 2.309, 6.144], [2.646, 6.627, 23.694], [4.012, 1.329, 15.075], [2.642, 1.378, 23.697], [6.397, 7.94, 16.752], [6.144, 9.068, 23.753], [9.441, 0.227, 19.958], [4.391, 1.418, 21.743], [0.933, 3.456, 18.102], [9.644, 5.256, 22.222], [4.394, 2.671, 23.327], [0.895, 7.92, 23.324], [1.058, 2.192, 16.456], [7.893, 7.92, 23.324], [4.334, 8.411, 18.184], [1.026, 6.887, 19.714], [1.557, 5.692, 14.27], [7.893, 1.42, 21.742], [0.894, 2.67, 23.325], [9.667, 4.621, 17.668], [2.645, 9.068, 23.756], [6.151, 7.96, 19.862], [0.896, 4.142, 21.936], [0.89, 1.419, 21.741], [2.644, 3.819, 23.754], [9.643, 6.624, 23.695], [7.891, 6.67, 21.74], [3.957, 3.234, 18.634], [4.471, 7.475, 16.135], [6.142, 6.627, 23.694], [9.644, 3.816, 23.748], [0.673, 8.739, 18.981], [2.646, 0.006, 22.228], [9.668, 9.72, 18.107], [6.144, 1.378, 23.697], [6.144, 5.256, 22.223], [8.45, 2.938, 18.382], [9.638, 5.808, 19.995], [7.773, 6.667, 19.634], [4.461, 1.527, 19.538], [7.894, 9.393, 21.937], [6.144, 0.007, 22.227], [9.645, 9.064, 23.748], [6.145, 3.818, 23.751], [7.863, 1.458, 19.619], [4.392, 6.668, 21.737], [2.734, 7.977, 20.04], [4.621, 5.668, 18.01], [2.922, 0.297, 20.017], [6.107, 5.442, 20.123], [4.394, 4.141, 21.937], [4.394, 7.918, 23.324], [3.624, 9.331, 15.873], [0.793, 5.914, 17.967], [7.894, 2.671, 23.325], [6.273, 9.261, 18.312], [6.003, 4.153, 18.351], [4.394, 9.391, 21.938], [2.619, 5.477, 19.923], [2.607, 4.735, 17.846], [4.403, 6.897, 19.655], [9.646, 0.006, 22.225], [0.898, 9.392, 21.938], [2.644, 5.256, 22.224], [7.894, 4.143, 21.935], [6.134, 0.181, 20.009], [7.669, 5.417, 18.046], [6.182, 2.693, 19.734], [8.281, 8.317, 18.57], [4.814, 5.578, 15.301], [9.644, 1.374, 23.697], [0.893, 6.667, 21.74], [1.206, 1.244, 14.65], [10.498, 8.747, 16.458], [10.066, 0.82, 16.896], [4.547, 3.712, 14.909], [2.572, 9.462, 18.661], [9.483, 6.065, 16.228], [8.096, 1.95, 16.178], [2.668, 1.264, 13.361], [2.095, 10.095, 12.354], [7.839, 7.015, 15.523], [2.658, 3.589, 16.15], [5.402, 7.837, 14.291], [9.812, 3.346, 16.064], [2.691, 6.627, 16.698], [7.594, 5.462, 14.276], [8.463, 0.864, 14.584], [6.156, 3.246, 16.535], [7.884, 4.833, 12.466], [0.841, 6.861, 15.814], [1.041, 8.071, 14.017], [10.129, 9.785, 14.564], [7.685, 0.283, 17.871], [5.808, 6.776, 11.804]]}, "structure_after_r2SCAN": {"cell_angstrom": [10.5, 10.5, 29.0], "elements": "O O O O Si O O Si O O O Si O O Si O O Si O O O O O O O O O O Si O Si O Si O O Si O Si O O O O Si O Si O O Si O O Si Si Si O O Si O O O O O Si Si O Si Si O Si Si Si O O O O O O O O O O Hf Hf Hf Hf Hf O Hf O O Hf Hf O O O O O O O O Hf O O O Hf Hf O Hf O O Hf Hf O Hf O O Hf O O O O O O Hf O O Hf Hf Hf O O Hf Hf Hf O Hf O O O O O O O O O O O Ce Sc O Ce Sc O Sc O O O O O O O Ce Sc O Ce O O", "tags": "0100001010110000100011001011011001110111011010101010100011111110001101102121212122212111221212222211221212211112222121111221121121112222111112211111111111111111111111", "positions_angstrom": [[1.927, 1.31, 7.64], [4.948, 9.084, 12.005], [3.949, 4.829, 5.869], [0.362, 1.265, 5.519], [1.901, 1.433, 6.007], [4.692, 8.739, 5.385], [3.707, 3.097, 12.681], [2.369, 4.428, 5.999], [8.988, 1.763, 10.943], [0.579, 6.617, 7.442], [1.236, 6.616, 11.603], [5.088, 2.742, 11.905], [9.398, 4.539, 7.22], [5.057, 4.369, 8.069], [8.849, 8.543, 6.064], [2.846, 0.21, 5.492], [8.793, 8.436, 14.405], [0.757, 1.27, 8.756], [10.086, 7.746, 5.343], [2.122, 8.178, 5.864], [7.204, 10.436, 11.642], [9.085, 6.38, 11.582], [7.41, 8.107, 5.432], [7.438, 3.297, 8.445], [5.468, 3.137, 10.364], [5.612, 6.641, 6.678], [4.982, 7.753, 9.386], [4.884, 1.117, 11.915], [5.364, 5.053, 6.638], [9.99, 3.923, 11.904], [3.983, 0.331, 16.274], [6.166, 9.104, 7.503], [8.04, 3.655, 6.968], [0.975, 1.687, 11.888], [0.054, 5.305, 9.55], [8.831, 8.446, 9.214], [9.86, 1.13, 7.952], [8.671, 0.184, 11.036], [9.971, 10.054, 11.877], [0.565, 2.655, 9.603], [2.357, 2.89, 5.445], [8.704, 10.011, 9.577], [6.185, 6.966, 10.169], [6.804, 4.389, 6.157], [10.386, 2.638, 11.1], [1.598, 4.3, 7.454], [2.613, 0.704, 17.126], [5.981, 8.136, 6.195], [6.26, 3.275, 12.874], [1.528, 5.65, 5.244], [5.627, 10.321, 11.297], [9.491, 1.085, 6.364], [6.153, 3.998, 9.186], [8.904, 10.156, 5.913], [3.611, 9.394, 7.691], [0.962, 7.053, 5.925], [5.099, 0.443, 17.539], [10.191, 7.876, 9.857], [7.502, 7.816, 9.87], [1.074, 0.073, 9.803], [6.629, 5.425, 9.799], [4.945, 7.66, 12.786], [1.87, 6.816, 13.101], [8.875, 8.168, 7.638], [4.966, 9.235, 8.582], [0.256, 5.11, 7.958], [3.462, 7.048, 12.799], [10.425, 6.492, 10.688], [3.306, 9.262, 6.091], [0.99, 0.087, 11.425], [5.291, 10.351, 9.693], [8.444, 2.309, 6.144], [2.886, 6.625, 23.582], [4.234, 1.288, 14.974], [2.881, 1.376, 23.585], [6.618, 7.916, 16.669], [6.383, 9.065, 23.64], [9.676, 0.224, 19.853], [4.63, 1.415, 21.63], [1.169, 3.445, 18.019], [9.884, 5.254, 22.11], [4.634, 2.668, 23.214], [1.135, 7.917, 23.212], [1.277, 2.181, 16.382], [8.132, 7.918, 23.212], [4.565, 8.403, 18.098], [1.251, 6.865, 19.602], [1.599, 5.664, 14.174], [8.133, 1.418, 21.63], [1.134, 2.667, 23.213], [9.879, 4.608, 17.58], [2.884, 9.065, 23.644], [6.382, 7.945, 19.762], [1.135, 4.139, 21.824], [1.13, 1.416, 21.628], [2.884, 3.816, 23.642], [9.882, 6.622, 23.582], [8.131, 6.667, 21.627], [4.196, 3.23, 18.513], [4.68, 7.443, 16.078], [6.382, 6.624, 23.582], [9.884, 3.813, 23.635], [0.894, 8.721, 18.89], [2.886, 0.004, 22.115], [9.888, 9.701, 18.024], [6.383, 1.375, 23.585], [6.383, 5.254, 22.111], [8.679, 2.925, 18.286], [9.868, 5.789, 19.882], [8.001, 6.656, 19.53], [4.692, 1.519, 19.433], [8.133, 9.39, 21.824], [6.384, 0.004, 22.114], [9.884, 9.062, 23.636], [6.384, 3.816, 23.639], [8.089, 1.442, 19.52], [4.631, 6.665, 21.625], [2.958, 7.96, 19.936], [4.858, 5.677, 17.894], [3.17, 0.279, 19.907], [6.334, 5.43, 20.014], [4.633, 4.138, 21.825], [4.633, 7.916, 23.212], [3.83, 9.303, 15.798], [0.998, 5.9, 17.846], [8.134, 2.668, 23.213], [6.504, 9.245, 18.221], [6.228, 4.152, 18.27], [4.634, 9.388, 21.826], [2.85, 5.472, 19.798], [2.83, 4.727, 17.736], [4.63, 6.891, 19.556], [9.885, 0.003, 22.112], [1.137, 9.39, 21.826], [2.884, 5.253, 22.112], [8.133, 4.14, 21.823], [6.368, 0.174, 19.9], [7.885, 5.403, 17.948], [6.412, 2.68, 19.626], [8.506, 8.309, 18.482], [4.959, 5.543, 15.232], [9.884, 1.371, 23.585], [1.132, 6.664, 21.628], [1.421, 1.222, 14.583], [10.669, 8.709, 16.383], [10.29, 0.79, 16.784], [4.796, 3.657, 14.865], [2.794, 9.435, 18.562], [9.663, 6.033, 16.134], [8.323, 1.93, 16.09], [2.847, 1.232, 13.282], [2.204, 10.073, 12.283], [8.032, 6.996, 15.436], [2.869, 3.569, 16.042], [5.581, 7.788, 14.23], [10.04, 3.328, 15.98], [2.888, 6.621, 16.608], [7.698, 5.402, 14.228], [8.678, 0.876, 14.47], [6.392, 3.223, 16.449], [8.025, 4.8, 12.416], [1.011, 6.845, 15.75], [1.23, 8.08, 13.942], [10.334, 9.777, 14.5], [7.914, 0.274, 17.768], [5.885, 6.737, 11.761]]}, "run_times": ["melt and quench of 2 cells with the learned potential PET-MAD, 64 runs (166 atoms): 2,159 to 4,455 s each on 4 vCPUs (AMD EPYC, Intel Xeon).", "r²SCAN relaxation, 127 runs (166 atoms): 387 to 5,953 s each on 16 vCPUs (AMD EPYC, Intel Xeon).", "HSE06 single point, 4 runs (166 atoms): 468 to 1,099 s each on 16 vCPUs (AMD EPYC, Intel Xeon)."]}